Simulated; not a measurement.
{"formula": "Na6AmO6", "space_group": "R-3", "property": "effective masses", "method": {"name": "r²SCAN without spin–orbit coupling or phonons, as the bare bands' conductivity masses, averaged over each edge's carriers at 300 K", "program": "The DFT code and BoltzTraP2 26.3.1"}, "notes": ["A carrier's mass is the harmonic mean over directions.", "The distance to the next band is the least at one k-point, among the states within 0.1 eV of the edge.", "The masses are averaged over magnetic domains.", "The moments are held in their order, which a real crystal may have lost at 300 K. Another order, even of nearly the same energy, can halve or double a heavy mass.", "In reality an actinide's 5f bands are much changed by spin–orbit coupling and by correlation, which are left out, so the figures for any edge that is made of them are only a rough guide.", "The remaining notes are on the crystal's structure and ground state.", "Nearly all the compounds of Am from which the hull is built are copies of like elements' compounds, so a missing competing phase is likelier than usual.", "A partly filled 5f shell has several states in r²SCAN, and a calculation can end in one that is up to 0.1 eV per atom above the lowest, with another gap and another ranking of the magnetic orders. In our tests against measurement, r²SCAN bound trivalent americium too weakly, by about 0.8 eV for each Am atom, and tetravalent by 0.4. So it can make americium divalent where it really isn't.", "r²SCAN puts the filled 5f levels of americium too high and the empty ones too low, so the real gap may be much wider than r²SCAN's, as it was by 1.5 to 2 eV in our tests of three dioxides.", "r²SCAN can choose the wrong magnetic order, or give one to a crystal that really has none."], "caution": "Some of these results are doubtful; see the notes after them.", "values": {"electron_mass_mₑ": 13, "electron_masses_by_direction_mₑ": {"in the ab plane": 11, "along c": 20}, "electron_density_of_states_mass_mₑ": 8.7, "effective_density_of_conduction_states_at_300_K_per_cm3": 6.4e+20, "distance_to_the_next_conduction_band_of_its_spin_eV": 0.77, "hole_mass_mₑ": 25, "hole_masses_by_direction_mₑ": {"in the ab plane": 24, "along c": 28}, "hole_density_of_states_mass_mₑ": 12, "effective_density_of_valence_states_at_300_K_per_cm3": 1.1e+21, "distance_to_the_next_valence_band_of_its_spin_eV": 0.0}, "structure": {"cell": {"a": 9.038, "c": 7.587}, "sites": [["Na", "18f", 0.0447, 0.2609, 0.6696], ["Am", "3a", 0, 0, 0], ["O", "18f", 0.0477, 0.2077, 0.1609]], "relaxed_in": "r²SCAN", "starting_structure": "a guess, made by putting other elements into another crystal's structure, with its cell estimated from like compounds, by learned potentials and a fit to DFT's volumes"}, "ground_state": {"method": "r²SCAN", "program": "dft", "energy_above_hull_meV_per_atom": 0, "magnetic_order": "antiferromagnetic", "kind_of_order_is_decided_in_this_method": false}, "notes_on_the_results": {"notes": ["The gap of these bands, 0.53 eV, is well under HSE06's, 2.38, so their edges may be other states than the real ones, or have other shapes.", "The magnetic cell is twice as large as the crystal's primitive cell. That folds the bands, so the next band can be the same one, brought from another wavevector.", "The remaining notes are on the crystal's structure and ground state.", "The ground state's moments on americium are the spins alone, without the orbital moments that spin–orbit coupling brings. The real moments on americium, and their order, may be quite different, or they may vanish.", "The magnetic order is undecided, since the lowest states are too close to rank with confidence.", "In its magnetic order, a distortion strains the crystal by up to 0.2% and shifts atoms by up to 0.01 Å, which is averaged out in the structure that is given."], "on_the_method": {"known_error": "We have no test on magnets or on bands as narrow as its electrons' and holes', whose masses depend strongly on the functional, and whose real carriers often hop as small polarons."}}, "run_times": {"this_property": ["r²SCAN single point with band energies, 4 runs (26 atoms, 120 k-points, spin-polarised): from 1.8 min (bands at 83 k-points) to 2.9 min (bands at 320 k-points) on 16 vCPUs (Intel Xeon), summing to 9.5 min.", "BoltzTraP2, band interpolation and Boltzmann transport (26 atoms, 6 bands, 128 irreducible k-points): 3 s on 4 vCPUs (AMD EPYC).", "Together these used 2.5 vCPU-hours."]}}